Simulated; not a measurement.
{"formula": "Rb2(C6HO4Cl2)2(C6H2O4Cl2)·6H2O", "space_group": "P-1", "property": "refractive index and optical absorption", "method": {"name": "r²SCAN+rVV10 by independent particles, moved to HSE06's gap, without excitons, local fields, phonons or spin–orbit coupling", "program": "dft", "known_error": "In our tests on 54 crystals with direct gaps over 1.2 eV, it missed the refractive index measured below the gap by 3% on average, while Abbe numbers were about a quarter too high, and absorption near the edge was often only half the measured."}, "notes": ["Local fields, which are strong in a molecule or a molecular ion, would lower the index most along its bonds, and can halve the birefringence, though they hardly changed a carbonate's.", "The onsets share the error of HSE06's gap. In our tests on 150 semiconductors to which it gave 1 to 4 eV, HSE06 missed the measured gap by 0.3 eV on average, and was up to about 1 eV too narrow in ionic ones.", "The remaining notes are on the crystal's structure and ground state.", "The gap in r²SCAN+rVV10 is typically 20 to 30% too narrow, by our tests."], "caution": "The crystal's structure or ground state is in some doubt; see the notes after the results.", "values": {"refractive_index_at_long_wavelengths": 1.97, "electronic_permittivity": 3.9, "refractive_index_at_589_nm": 2.6, "refractive_index_at_589_nm_by_polarisation": {"at 37° from a": 2.35, "at 54° from a": 2.32, "at 38° from c": 2.97}, "birefringence_at_long_wavelengths": 0.236, "birefringence_at_589_nm": 0.656, "abbe_number": null, "onset_of_direct_absorption_at_1_per_μm_eV": 2.03, "onset_above_band_gap_eV": 0.0, "onset_of_direct_absorption_at_10_per_μm_eV": 2.06, "direct_absorption_at_589_nm_per_μm": 14, "efficiency_of_an_ideal_solar_cell_0.5_μm_thick_by_direct_absorption_percent": 22.3}, "structure": {"cell": {"a": 9.085, "b": 9.1, "c": 9.418, "alpha": 93.26, "beta": 97.67, "gamma": 117.9}, "sites": [["Rb", "2i", 0.1701, 0.2611, 0.0512], ["H", "2i", -0.0067, 0.3363, 0.5475], ["H", "2i", 0.0455, 0.9397, 0.7001], ["H", "2i", 0.0871, 0.2219, 0.4119], ["H", "2i", 0.162, 0.4857, 0.5195], ["H", "2i", 0.144, 0.0445, 0.3989], ["H", "2i", 0.2314, 0.4001, 0.7164], ["H", "2i", 0.3674, 0.5553, 0.8281], ["H", "2i", 0.433, 0.3697, 0.804], ["C", "2i", 0.3122, 0.7909, 0.1621], ["C", "2i", 0.312, 0.9444, 0.1365], ["C", "2i", 0.3334, 0.9862, 0.4679], ["C", "2i", 0.3564, 0.8362, 0.4933], ["C", "2i", 0.3688, 0.9141, 0.8174], ["C", "2i", 0.3713, 0.0689, 0.804], ["C", "2i", 0.4578, 0.7773, 0.1804], ["C", "2i", 0.4743, 0.1406, 0.4757], ["C", "2i", 0.4843, 0.1021, 0.1468], ["O", "2i", 0.0765, 0.1343, 0.3374], ["O", "2i", 0.1125, 0.3716, 0.5447], ["O", "2i", 0.1769, 0.952, 0.4414], ["O", "2i", 0.1826, 0.9565, 0.1061], ["O", "2i", 0.2282, 0.6986, 0.4847], ["O", "2i", 0.2446, 0.0901, 0.7807], ["O", "2i", 0.3087, 0.432, 0.8102], ["O", "2i", 0.4521, 0.6328, 0.1877], ["O", "2i", 0.4818, 0.2336, 0.1216], ["Cl", "2i", 0.1192, 0.6162, 0.1529], ["Cl", "2i", 0.1755, 0.7351, 0.7981], ["Cl", "2i", 0.4555, 0.3169, 0.4522]], "relaxed_in": "r²SCAN+rVV10", "starting_structure": "a measured one from the Crystallography Open Database"}, "ground_state": {"method": "r²SCAN+rVV10", "program": "dft", "energy_above_hull_meV_per_atom": 216, "magnetic_order": "none"}, "notes_on_the_results": {"notes": ["Every transition is moved up by 0.62 eV, which makes the least direct gap 2.03 eV, as in HSE06. That is also its band gap.", "The transition across r²SCAN+rVV10's least direct gap, at Γ, is weak: its Kane energy 2|p|²/m is 0.38 eV, as a mean over polarisations. The first transition at that point whose mean Kane energy is 1 eV or more lies 1.59 eV higher. But absorption is strong just above that gap, so the transition across the least direct gap doesn't describe the edge.", "Some polarisation reaches 1 per μm at 2.03 eV, and at 2.39 eV all of them do, a spread of 0.36 eV. The first polarisation lies at 7° from c and the last at 22° from a, 79° apart.", "Up to 9 eV, the mean ε₂, smoothed by 0.1 eV, has 10 peaks, of which the lowest in energy and the most prominent are 2.9 at 2.2 eV, 2.9 at 3.1 eV, 2.9 at 5.2 eV and 2.5 at 5.8 eV.", "Light of 589 nm lies above the direct gap, so the index there is the real part of a complex one, which we haven't tested and which can change fast with the wavelength. The mean index doesn't rise from 656 nm to 486, where it is 2.35 and 2.10, so it has no Abbe number.", "The mean indices, the absorption, its onsets and the efficiency are from n and k averaged over the three principal polarisations, whose permittivities are the eigenvalues of the complex tensor. The electronic permittivity is the mean of those eigenvalues in the static limit, and so needn't be the mean index squared. At 589 nm the three polarisations have indices of 2.31, 2.34 and 3.14, and coefficients 4πk/λ of 0.16, 0.66 and 42 per μm. The principal polarisations aren't all linear here, so their indices differ from those of linear ones, which give the birefringence. The onsets that are given for single polarisations are for linear ones, which needn't be these. Where the polarisations differ much, a real film or powder can be far from their mean, depending on its grains' size and orientation.", "Sunlight (AM1.5G) offers 14.0 mA/cm² above the band gap of 2.03 eV, of which a film 500 nm thick on a mirror, with no reflection at its front, absorbs 14.0. With only the radiative loss of a perfect absorber with that gap, a film's efficiency would be 22.3%.", "The remaining notes are on the crystal's structure and ground state.", "Its volume ends 7% smaller than in the measured structure from which it began.", "The crystal's strongest bonds, judged by their lengths, formed layers before its relaxation, and now form a three-dimensional network."]}, "run_times": {"this_property": ["HSE06 single point with band energies (60 atoms, 18 k-points, bands at 7 k-points): 53 s on 32 vCPUs (AMD EPYC).", "r²SCAN+rVV10 single point with independent-particle optics (60 atoms, 3×3×3 k-mesh, 284 bands, k·p interpolation between the k-points): 62 s on 16 vCPUs (AMD EPYC).", "r²SCAN+rVV10 single point with independent-particle optics (60 atoms, 3×3×3 k-mesh, 1 k-point for the optics, 73 empty bands): 53 s on 16 vCPUs (AMD EPYC).", "Together these used 59 vCPU-minutes."]}}